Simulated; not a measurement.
{"series": "Core levels after adsorption of compounds of Ti on bare NiAl(110)", "what_changes": "the ligands", "about": "These values are gathered from the members' own records, and the series may have further members that aren't given here. A pair of members is compared in the methods that have both. The methods disagree on it if two put it in opposite orders, each by more than any stated margin, and it's otherwise too close to tell if one is within that margin. Signs are counted likewise. A percentage is null where the mean size is within the margin. Agreement between methods doesn't show that they're right.", "quantities": [{"quantity": "Ti 2p3/2 binding energy from the Fermi level, in eV", "methods_and_checks": ["Plane-wave PAW DFT in VASP 6.6.1, as the difference of total energies with and without a core hole, corrected on a surface for the hole's periodic images. Each functional takes the same structure, which r²SCAN+rVV10 in our DFT code relaxed, mostly from a learned potential's proposal. Each element's binding energies are tied to one measured line, so the functionals' agreement on their size shows little, and it's their changes between members that test them. The runs have a frozen core, and on our test molecules r²SCAN's 2p shifts of Al, Si, P and S were on average 6 to 7% larger than all-electron PySCF's, by up to 0.6 eV, and some metals' were off by as large a share or more. A small shift whose initial- and final-state parts nearly cancel can be off by a larger one. A member with unlike atoms of an element gives the sort that its note names. Unless the quantity names an element, that atom can be of another element from one member to the next, as the one that binds comes first. Outside metals each face has its own zero, its vacuum level, so a change of binding energy between faces includes that of their potentials, and spectra wouldn't show it as it stands. Members can differ in their site and coverage, and their own records have the known errors."], "members": [{"member": "TiF4", "note": "2p3/2 of Ti in TiF4, bonded to 4 F, and to Ni of the surface; its own record has a doubt; its sort is unchecked against measurements. The runs have no spin, and for such a Ti cases with and without spin compare poorly.", "RPBE": 455.67, "PBEsol": 455.66}, {"member": "TiCl4", "note": "2p3/2 of Ti in TiCl4, bonded to 4 Cl, and to Ni of the surface; its own record has a doubt; its sort is unchecked against measurements. The runs have no spin, and for such a Ti cases with and without spin compare poorly.", "RPBE": 455.01, "PBEsol": 454.98}, {"member": "TiBr4", "note": "2p3/2 of Ti in TiBr4, bonded to 4 Br, and to Ni of the surface; its own record has a doubt; its sort is unchecked against measurements. The runs have no spin, and for such a Ti cases with and without spin compare poorly.", "RPBE": 454.9, "PBEsol": 454.89}, {"member": "TiI4", "note": "The runs have no spin, and for such a Ti cases with and without spin compare poorly.", "RPBE": 454.61, "PBEsol": 454.6}, {"member": "Ti(OMe)4", "note": "2p3/2 of Ti in Ti(OMe)4, bonded to 4 O, and to Ni of the surface; its own record has a doubt; its sort is unchecked against measurements. The runs have no spin, and for such a Ti cases with and without spin compare poorly.", "RPBE": 455.43, "PBEsol": 455.4}, {"member": "Ti(NMe2)4", "note": "2p3/2 of Ti in Ti(NMe2)4, bonded to 4 N, and to 2 Ni of the surface; its own record has a doubt; its sort is unchecked against measurements. The runs have no spin, and for such a Ti cases with and without spin compare poorly.", "RPBE": 455.25, "PBEsol": 455.2}]}, {"quantity": "shift of the named atom's line from the free molecule's, in eV", "methods_and_checks": ["Plane-wave PAW DFT in VASP 6.6.1, as the difference of total energies with and without a core hole, corrected on a surface for the hole's periodic images. Each functional takes the same structure, which r²SCAN+rVV10 in our DFT code relaxed, mostly from a learned potential's proposal. Each element's binding energies are tied to one measured line, so the functionals' agreement on their size shows little, and it's their changes between members that test them. The runs have a frozen core, and on our test molecules r²SCAN's 2p shifts of Al, Si, P and S were on average 6 to 7% larger than all-electron PySCF's, by up to 0.6 eV, and some metals' were off by as large a share or more. A small shift whose initial- and final-state parts nearly cancel can be off by a larger one. A member with unlike atoms of an element gives the sort that its note names. Unless the quantity names an element, that atom can be of another element from one member to the next, as the one that binds comes first. Outside metals each face has its own zero, its vacuum level, so a change of binding energy between faces includes that of their potentials, and spectra wouldn't show it as it stands. Members can differ in their site and coverage, and their own records have the known errors."], "members": [{"member": "TiF4", "note": "2p3/2 of Ti in TiF4, bonded to 4 F, and to Ni of the surface; counted from free TiF4's Ti bonded to 4 F; its own record has a doubt; its sort is unchecked against measurements. The runs have no spin, and for such a Ti cases with and without spin compare poorly.", "RPBE": -6.63, "PBEsol": -6.47}, {"member": "TiCl4", "note": "2p3/2 of Ti in TiCl4, bonded to 4 Cl, and to Ni of the surface; counted from free TiCl4's Ti bonded to 4 Cl; its own record has a doubt; its sort is unchecked against measurements. The runs have no spin, and for such a Ti cases with and without spin compare poorly.", "RPBE": -4.97, "PBEsol": -4.76}, {"member": "TiBr4", "note": "2p3/2 of Ti in TiBr4, bonded to 4 Br, and to Ni of the surface; counted from free TiBr4's Ti bonded to 4 Br; its own record has a doubt; its sort is unchecked against measurements. The runs have no spin, and for such a Ti cases with and without spin compare poorly.", "RPBE": -4.22, "PBEsol": -4.06}, {"member": "TiI4", "note": "The runs have no spin, and for such a Ti cases with and without spin compare poorly.", "RPBE": -3.55, "PBEsol": -3.4}, {"member": "Ti(OMe)4", "note": "2p3/2 of Ti in Ti(OMe)4, bonded to 4 O, and to Ni of the surface; counted from free Ti(OMe)4's Ti bonded to 4 O; its own record has a doubt; its sort is unchecked against measurements. The runs have no spin, and for such a Ti cases with and without spin compare poorly.", "RPBE": -2.32, "PBEsol": -2.1}, {"member": "Ti(NMe2)4", "note": "2p3/2 of Ti in Ti(NMe2)4, bonded to 4 N, and to 2 Ni of the surface; counted from free Ti(NMe2)4's Ti bonded to 4 N; its own record has a doubt; its sort is unchecked against measurements. The runs have no spin, and for such a Ti cases with and without spin compare poorly.", "RPBE": -0.53, "PBEsol": -0.29}]}, {"quantity": "shift from the substrate's own line, of a surface atom that the species has changed, in eV", "methods_and_checks": ["Plane-wave PAW DFT in VASP 6.6.1, as the difference of total energies with and without a core hole, corrected on a surface for the hole's periodic images. Each functional takes the same structure, which r²SCAN+rVV10 in our DFT code relaxed, mostly from a learned potential's proposal. Each element's binding energies are tied to one measured line, so the functionals' agreement on their size shows little, and it's their changes between members that test them. The runs have a frozen core, and on our test molecules r²SCAN's 2p shifts of Al, Si, P and S were on average 6 to 7% larger than all-electron PySCF's, by up to 0.6 eV, and some metals' were off by as large a share or more. A small shift whose initial- and final-state parts nearly cancel can be off by a larger one. A member with unlike atoms of an element gives the sort that its note names. Unless the quantity names an element, that atom can be of another element from one member to the next, as the one that binds comes first. Outside metals each face has its own zero, its vacuum level, so a change of binding energy between faces includes that of their potentials, and spectra wouldn't show it as it stands. Members can differ in their site and coverage, and their own records have the known errors."], "members": [{"member": "TiF4", "note": "2p3/2 of surface Ni bonded to 6 Al and 3 Ni, and to Ti of the species; its sort is unchecked against measurements", "r²SCAN": 0.63, "RPBE": 0.56, "PBEsol": 0.54}, {"member": "TiCl4", "note": "2p3/2 of surface Ni bonded to 6 Al and 4 Ni, and to Ti of the species; its sort is unchecked against measurements", "r²SCAN": 0.63, "RPBE": 0.55, "PBEsol": 0.53}, {"member": "TiBr4", "note": "2p3/2 of surface Ni bonded to 6 Al and 4 Ni, and to Ti of the species; its sort is unchecked against measurements", "r²SCAN": 0.59, "RPBE": 0.51, "PBEsol": 0.49}, {"member": "TiI4", "note": "2p3/2 of surface Ni bonded to 6 Al and 4 Ni, and to Ti of the species; its sort is unchecked against measurements", "r²SCAN": 0.54, "RPBE": 0.46, "PBEsol": 0.45}, {"member": "Ti(OMe)4", "note": "2p3/2 of surface Ni bonded to 6 Al and 4 Ni, and to Ti of the species; its sort is unchecked against measurements", "r²SCAN": 0.52, "RPBE": 0.46, "PBEsol": 0.43}, {"member": "Ti(NMe2)4", "note": "2p3/2 of surface Ni bonded to 6 Al and 4 Ni, and to Ti of the species; its sort is unchecked against measurements", "r²SCAN": -0.19, "RPBE": -0.22, "PBEsol": -0.23}], "agreement": {"margin": 0.1, "all methods": {"on_each_member's_sign": {"agree": 6, "disagree": 0}, "on_each_pair's_order": {"agree": 5, "disagree": 0, "too_close_to_tell": 10}}, "RPBE against r²SCAN": {"on_each_member's_sign": {"agree": 6, "disagree": 0}, "on_each_pair's_order": {"agree": 5, "disagree": 0, "too_close_to_tell": 10}, "mean_difference": -0.0667, "mean_absolute_difference_as_percent_of_the_mean_size": 12.9, "mean_absolute_difference_in_changes_between_members_as_percent_of_their_mean_size": 7.1}, "PBEsol against r²SCAN": {"on_each_member's_sign": {"agree": 6, "disagree": 0}, "on_each_pair's_order": {"agree": 6, "disagree": 0, "too_close_to_tell": 9}, "mean_difference": -0.085, "mean_absolute_difference_as_percent_of_the_mean_size": 16.5, "mean_absolute_difference_in_changes_between_members_as_percent_of_their_mean_size": 7.4}}}, {"quantity": "C 1s binding energy from the Fermi level, in eV", "methods_and_checks": ["Plane-wave PAW DFT in VASP 6.6.1, as the difference of total energies with and without a core hole, corrected on a surface for the hole's periodic images. Each functional takes the same structure, which r²SCAN+rVV10 in our DFT code relaxed, mostly from a learned potential's proposal. Each element's binding energies are tied to one measured line, so the functionals' agreement on their size shows little, and it's their changes between members that test them. The runs have a frozen core, and on our test molecules r²SCAN's 2p shifts of Al, Si, P and S were on average 6 to 7% larger than all-electron PySCF's, by up to 0.6 eV, and some metals' were off by as large a share or more. A small shift whose initial- and final-state parts nearly cancel can be off by a larger one. A member with unlike atoms of an element gives the sort that its note names. Unless the quantity names an element, that atom can be of another element from one member to the next, as the one that binds comes first. Outside metals each face has its own zero, its vacuum level, so a change of binding energy between faces includes that of their potentials, and spectra wouldn't show it as it stands. Members can differ in their site and coverage, and their own records have the known errors."], "members": [{"member": "Ti(OMe)4", "note": "1s of C in Ti(OMe)4, bonded to 3 H and O; its sort is unchecked against measurements", "r²SCAN": 286.4, "RPBE": 286.33, "PBEsol": 286.28}, {"member": "Ti(NMe2)4", "note": "1s of C in Ti(NMe2)4, bonded to 3 H and N; the mean of 6 at 285.41 and 2 at 286.44 in r²SCAN; its own record has a doubt; its sort is unchecked against measurements. With a hole in every cell the work function is under 2 eV, so the species probably draws too many electrons.", "r²SCAN": 285.67, "RPBE": 285.64, "PBEsol": 285.62}], "agreement": {"margin": 0.1, "all methods": {"on_each_member's_sign": {"agree": 2, "disagree": 0}, "on_each_pair's_order": {"agree": 1, "disagree": 0}}, "RPBE against r²SCAN": {"on_each_member's_sign": {"agree": 2, "disagree": 0}, "on_each_pair's_order": {"agree": 1, "disagree": 0}, "mean_difference": -0.05, "mean_absolute_difference_as_percent_of_the_mean_size": 0.0, "mean_absolute_difference_in_changes_between_members_as_percent_of_their_mean_size": 5.5}, "PBEsol against r²SCAN": {"on_each_member's_sign": {"agree": 2, "disagree": 0}, "on_each_pair's_order": {"agree": 1, "disagree": 0}, "mean_difference": -0.085, "mean_absolute_difference_as_percent_of_the_mean_size": 0.0, "mean_absolute_difference_in_changes_between_members_as_percent_of_their_mean_size": 9.6}}}]}